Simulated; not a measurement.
{"formula": "C8H28AgBiBr8N4", "space_group": "P-1", "property": "relaxed structure and formation energy", "method": {"name": "r²SCAN+rVV10", "program": "dft", "known_error": "On molecular and organic crystals with hydrogen in our tests, none with a Hubbard U, it put 14 formation energies 0.1 eV per atom below their measured enthalpies, and made volumes 5% too small, on average. Its competing phases and elements may have used any of our builds. Put on one zero, their energies agreed within 0.13 meV per atom in nine of ten, but about one magnetic run in fifty ended in another state."}, "notes": ["A learned potential took the relaxation's first steps, and DFT finished it. No distortion of lower symmetry was looked for, except any that an order of spins or orbitals brings, so the crystal may be unstable against one.", "The values with spin–orbit coupling rest on a further run, with no atom moved. All the others leave it out.", "The hull is built from a list of measured and predicted phases of these elements, in the same method. Most of those were relaxed by a learned potential and then loosely by DFT, which in a few left the potential's cell as it was.", "In our tests the cohesive energies of 22 transition metals missed by 0.4 eV per atom on average, and a compound carries its elements' errors in proportion.", "Without spin–orbit coupling, which lowers free atoms of Tl, Pb, Bi and Po, the cohesive energy is too high.", "The formation energy leaves out zero-point energy, which matters with so much hydrogen, and in our tests those of compounds rich in N–H bonds lay 0.06 to 0.19 eV per atom below their measured enthalpies.", "An organic compound can lie far above the hull and still keep, since its bonds change only over high barriers.", "The groups are judged by their atoms' distances, and leave out bonds to metals.", "A label such as C1 counts that element's sites, in the structure's order.", "Our list of phases has no other structure of this formula, so none was compared.", "r²SCAN+rVV10 puts Cu's and Ag's filled d levels too high, so such a compound's gap is typically 0.6 to 1.1 eV too narrow, and can close.", "With spin–orbit coupling a gap in r²SCAN+rVV10 is usually too narrow, so it needn't be nearer the real one than the gap without."], "structure": {"cell": {"a": 8.048, "b": 8.089, "c": 9.633, "alpha": 101.28, "beta": 92.05, "gamma": 90.79}, "sites": [["Ag", "1a", 0, 0, 0], ["Bi", "1e", 0.5, 0.5, 0], ["C", "2i", 0.0831, 0.3512, 0.6227], ["C", "2i", 0.0811, 0.4947, 0.5424], ["C", "2i", 0.4146, 0.8695, 0.6335], ["C", "2i", 0.4194, 0.999, 0.5394], ["N", "2i", 0.0233, 0.6172, 0.2508], ["N", "2i", 0.4669, 0.0863, 0.2411], ["H", "2i", 0.0303, 0.7246, 0.2087], ["H", "2i", 0.0388, 0.2328, 0.5561], ["H", "2i", 0.0276, 0.4795, 0.8253], ["H", "2i", 0.1073, 0.6145, 0.616], ["H", "2i", 0.1441, 0.5871, 0.2743], ["H", "2i", 0.1855, 0.4736, 0.4718], ["H", "2i", 0.2081, 0.3335, 0.6638], ["H", "2i", 0.2915, 0.8619, 0.6761], ["H", "2i", 0.3126, 0.9697, 0.4646], ["H", "2i", 0.3439, 0.0703, 0.2664], ["H", "2i", 0.3984, 0.1245, 0.6026], ["H", "2i", 0.4475, 0.7447, 0.5768], ["H", "2i", 0.4664, 0.1795, 0.1828], ["H", "2i", 0.4959, 0.0221, 0.8245], ["Br", "2i", 0.0618, 0.0457, 0.2758], ["Br", "2i", 0.2213, 0.7007, 0.9511], ["Br", "2i", 0.2902, 0.2057, 0.945], ["Br", "2i", 0.4345, 0.5395, 0.2949]], "relaxed_in": "r²SCAN+rVV10", "before_relaxation": {"source": "a calculated one from the Open Quantum Materials Database", "space_group": "P-1", "cell": {"a": 8.048, "b": 8.222, "c": 9.707, "alpha": 101.23, "beta": 92.09, "gamma": 90.45}, "sites": [["Ag", "1a", 0, 0, 0], ["Bi", "1e", 0.5, 0.5, 0], ["C", "2i", 0.0806, 0.3491, 0.62], ["C", "2i", 0.0809, 0.4921, 0.5419], ["C", "2i", 0.4194, 0.8684, 0.633], ["C", "2i", 0.4195, 0.9958, 0.5388], ["N", "2i", 0.0212, 0.6184, 0.2515], ["N", "2i", 0.4671, 0.0827, 0.2397], ["H", "2i", 0.0292, 0.7264, 0.2108], ["H", "2i", 0.032, 0.2339, 0.5534], ["H", "2i", 0.0352, 0.4752, 0.8244], ["H", "2i", 0.1096, 0.609, 0.6165], ["H", "2i", 0.1436, 0.5844, 0.2709], ["H", "2i", 0.186, 0.4709, 0.4713], ["H", "2i", 0.2069, 0.3261, 0.6576], ["H", "2i", 0.2948, 0.8552, 0.6726], ["H", "2i", 0.3132, 0.9632, 0.4633], ["H", "2i", 0.3423, 0.0622, 0.2619], ["H", "2i", 0.3928, 0.119, 0.6013], ["H", "2i", 0.4584, 0.7459, 0.578], ["H", "2i", 0.4637, 0.1741, 0.1798], ["H", "2i", 0.4886, 0.0239, 0.8243], ["Br", "2i", 0.0621, 0.0368, 0.2724], ["Br", "2i", 0.2161, 0.692, 0.9466], ["Br", "2i", 0.2964, 0.2056, 0.9475], ["Br", "2i", 0.4298, 0.5404, 0.294]]}}, "values": {"formation_energy_eV_per_atom": -0.405, "energy_above_hull_meV_per_atom": 43, "cohesive_energy_eV_per_atom": 3.68, "band_gap_eV": 2.66, "gap_is_direct": false, "least_direct_gap_eV": 2.82, "density_g_per_cm3": 3.07, "volume_Å3_per_atom": 12.29, "magnetic_order": "none", "formation_energy_with_spin_orbit_eV_per_atom": -0.397, "band_gap_with_spin_orbit_eV": 1.78, "least_direct_gap_with_spin_orbit_eV": 1.78, "covalent_groups_of_non_metals_per_formula_unit": {"C4H14N2": 2}, "dimensions_of_bonding": 2, "is_polar": false, "nearest_neighbours_Å": {"N–H": 1.02, "C–H": 1.09, "H–Br": 2.28, "Ag–Br": 2.64, "Bi–Br": 2.85}, "neighbours": {"Ag": "6 Br (2 at 2.64, 2 at 2.97 and 2 at 3.00 Å, the nearest two 180° apart) [AgBr₆ octahedron, uneven bonds, angles 85 to 95°]", "Bi": "6 Br (2 at 2.85, 2 at 2.86 and 2 at 2.87 Å) [BiBr₆ octahedron]", "C1 and C3": "2 H at 1.09 Å (109° apart), 1 N at 1.50 Å and 1 C at 1.51 to 1.52 Å (N–C–C 112 to 113°)", "C2 and C4": "2 H at 1.09 to 1.10 Å (106 to 107° apart) and 2 C at 1.51 to 1.53 Å (C–C–C 114°)", "N1 and N2": "3 H at 1.02 to 1.04 Å and 1 C at 1.50 Å", "H1 and H13": "1 N at 1.02 to 1.03 Å, facing 1 Br at 2.56 to 2.70 Å (N–H···Br 131 to 143°)", "H2, H4, H6, H7, H8, H9, H11 and H12": "1 C at 1.09 to 1.10 Å", "H3, H5, H10 and H14": "1 N at 1.03 to 1.04 Å, facing 1 Br at 2.28 to 2.46 Å (N–H···Br 153 to 170°)", "Br1": "1 H at 2.28 Å (bonded to another atom) and 1 Ag at 2.64 Å", "Br2 and Br3": "1 H at 2.41 to 2.46 Å (bonded to another atom), 1 Bi at 2.85 to 2.87 Å and 1 Ag at 2.97 to 3.00 Å (Bi–Br–Ag 153 to 157°)", "Br4": "1 H at 2.38 Å (bonded to another atom) and 1 Bi at 2.86 Å"}, "lowest_mixture_of_other_formulas": [{"formula": "NH4Br", "space_group": "P-43m", "share_of_atoms": 0.48, "formation_energy_eV_per_atom": -0.6, "structure_is_from": "the Materials Project"}, {"formula": "CH4", "space_group": "I-43m", "share_of_atoms": 0.3, "formation_energy_eV_per_atom": -0.258, "structure_is_from": "the Materials Project"}, {"formula": "C", "share_of_atoms": 0.1}, {"formula": "BiBr3", "space_group": "C2/m", "share_of_atoms": 0.08, "formation_energy_eV_per_atom": -0.814, "structure_is_from": "the Materials Project"}, {"formula": "AgBr", "space_group": "Fm-3m", "share_of_atoms": 0.04, "formation_energy_eV_per_atom": -0.436, "structure_is_from": "the Materials Project"}], "energy_above_that_mixture_meV_per_atom": 43}, "notes_on_the_results": {"notes": ["Through its 6 Br, Ag shares corners with 4 Bi. Through its 6 Br, Bi shares corners with 4 Ag. That count leaves out C and N.", "The strongest bonds, judged by their lengths, form layers and separate C₄H₁₄N₂ groups, and the shortest contact between those is H–Br at 2.28 Å. Between atoms other than H it is N–Br at 3.31 Å.", "The formation energy is relative to fcc Ag, rhombohedral Bi, graphite, N₂ molecules, H₂ molecules and solid Br₂.", "No moments survive from a start with parallel spins.", "The band gap is indirect, from the zone-boundary point k = (0, 0, 0.5) to the zone-boundary point k = (0.5, 0, 0). The least direct gap lies at the zone-boundary point k = (0, 0, 0.5). Here k is in the reciprocal axes of the conventional cell."]}, "run_times": {"relaxation_and_ground_state": ["The learned potential PET-MAD, first guess at the structure, which DFT may not use (50 atoms): 23 s on 4 vCPUs (Intel Xeon).", "r²SCAN+rVV10 single point, 2 runs (50 atoms): 5 s (12 k-points) and 9 s (18 k-points, spin-polarised) on 16 vCPUs (Intel Xeon).", "r²SCAN+rVV10 relaxation, 2 runs (50 atoms): 18 s (72 k-points, 2 steps) and 29 s (18 k-points, 9 steps) on 16 vCPUs (Intel Xeon).", "r²SCAN+rVV10 single point with band energies, 2 runs (50 atoms, 18 k-points): 19 s (bands at 67 k-points) and 30 s (bands at 95 k-points) on 16 vCPUs (Intel Xeon).", "r²SCAN+rVV10+SOC single point with band energies, 2 runs (50 atoms, 12 k-points): 20 s (bands at 13 k-points) and 21 s (with a search for the band edges over many further k-points) on 16 vCPUs (AMD EPYC).", "Together these used 42 vCPU-minutes."]}}